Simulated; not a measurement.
{"conductor": "Mo (bcc)", "boundary": "Σ13 (510)[001] symmetric tilt boundary", "disorientation_deg": 22.6, "guest": "W", "series": ["The resistance that guests add to the Σ13 (510)[001] symmetric tilt boundary of Mo (bcc)", "The resistance that W adds to conductors' grain boundaries"], "method": "Landauer transmission at zero bias between two semi-infinite perfect crystals, from plane-wave PAW DFT in our DFT code, in r²SCAN, PBEsol and LAK (the meta-GGA of Lebeda, Aschebrock and Kümmel), all on one structure. The junction's potential comes from a slab of 80 atoms, with about 15 Å or more of each crystal, k-points that span 38 Å or more, a Gaussian smearing of 0.1 eV and no search for lower electronic states. Each crystal's potential comes from a bulk run of its own. The plane waves fade out smoothly around 450 eV in r²SCAN, 330 eV in PBEsol and 570 eV in LAK. The conductance per area, G, is averaged over the electrons' energies at 300 K, with the atoms at rest, and is summed over 1,317 inequivalent k-points in r²SCAN, which the program refined. With G₁ and G₂ the perfect crystals' ballistic conductances, the specific resistance is 1/G − (1/G₁ + 1/G₂)/2, a formula that takes the arriving electrons' directions to be randomised. 1 fΩ m² is 10⁻¹⁵ Ω m². Those sizes and methods are of the cell with 3.95 guests per nm². The clean boundary has the same cutoffs, in its own repeat.", "structure_found_by": "The clean boundary is flat, ordered and at 0 K. 3,068 trials on interatomic potentials, ranked by the learned potential PET-MAD, proposed its forms. r²SCAN relaxed the best in a periodic bicrystal, whose boundaries are about 13 Å apart, and this is the lowest that ended soundly, or the simplest that ties with it. It was then set between two perfect crystals at r²SCAN's lattice, which were held at the offset of that bicrystal's grains, and r²SCAN relaxed the 20 Å between them again, in a slab with about 7 Å or more of each. At 1.32 guests per nm², a learned potential proposed the guest's sites, r²SCAN relaxed 7 of them, and the lowest sound one was taken. Each denser cell starts from that site in a smaller repeat, with no new search, so it needn't be the lowest form at its coverage, and whether it would form wasn't calculated. Every cell was relaxed as a bicrystal with guests at one of its two boundaries, whose grains could part and slide, and then between perfect crystals as the clean one was. The guests are an ordered array, and not a random one. The dilute guest had no moment over 0.1 μB, so no cell has spin.", "tests": "On 15 ordered grain boundaries in 11 conductors, 25 Å of each crystal in the slab changed the resistance by at most 0.5%. Relaxing a region about 10 Å thicker around each of those boundaries changed its resistance by at most 2%. As a second code, SIESTA with TBtrans repeated 200 of our smaller ordered boundaries in PBEsol, on the same structures and by the same formula. Of those, 95 had a guest, and 183 were drawn at random. It gave no result on 2 more. Our DFT code's whole resistance differed from SIESTA's by a median 1.3%, and by at most 20%. In seven null tests, in which the guest was the host's own atom in a shaken supercell, the resistance came within 1.5% of the clean boundary's, and our margin for a real change is twice that. Without the refined run, what the guests add in the main method moved by a median 0.2% of the clean boundary's resistance, and by at most 3%, in 51 cells of 19 cases. A null test at copper's coherent twin was then 3.6% off, so without that run the margin is 7% at a boundary that reflects under a tenth.", "lab_check": "We found no usable measurement of what a known amount of an impurity adds to a boundary's resistance. On elemental metals' clean boundaries this method missed its lab check, as in earlier studies, since real polycrystals resisted up to several times as much.", "the_dilute_site": {"about": "In r²SCAN, PBEsol and RPBE, on r²SCAN's structures, scaled to each method's lattice, at a fixed length and at 0 K. A negative energy favours the boundary over the guest's lowest site in the bulk. In 20 tests, twice the area moved such an energy by about 0.04 eV on average (3 to 6% of the mean size), and by 0.2 eV at most. The lab check above isn't of these energies.", "sort": "in place of Mo", "distance_from_the_boundary's_plane_A": 1.6, "segregation_energy_eV": {"r²SCAN": 0.03, "PBEsol": 0.03, "RPBE": 0.03}}, "by_coverage": [{"guests_per_nm2": 1.32, "guests'_spacing_along_their_rows_and_between_those_A": [9.3, 8.1], "doubts": ["Some of these results are doubtful; see the notes after them."], "results": {"r²SCAN": {"specific_resistance_fOhm_m2": 0.599, "conductance_per_fOhm_m2": 0.71, "perfect_crystal's_ballistic_conductance_per_fOhm_m2": 1.23, "percent_of_channels_reflected": 42.5, "program's_estimate_of_the_k_sum's_error_in_the_conductance_percent": 0.7}, "PBEsol": {"specific_resistance_fOhm_m2": 0.571, "conductance_per_fOhm_m2": 0.7368, "perfect_crystal's_ballistic_conductance_per_fOhm_m2": 1.27, "percent_of_channels_reflected": 42.0, "program's_estimate_of_the_k_sum's_error_in_the_conductance_percent": 0.8}, "LAK": {"specific_resistance_fOhm_m2": 0.632, "conductance_per_fOhm_m2": 0.6797, "perfect_crystal's_ballistic_conductance_per_fOhm_m2": 1.19, "percent_of_channels_reflected": 42.9, "program's_estimate_of_the_k_sum's_error_in_the_conductance_percent": 0.8}}, "clean_boundary's_specific_resistance_fOhm_m2": {"r²SCAN": 0.588, "PBEsol": 0.56, "LAK": 0.625}, "added_resistance_fOhm_m2": {"r²SCAN": 0.011, "PBEsol": 0.01, "LAK": 0.007}, "added_as_percent_of_the_clean": {"r²SCAN": 2, "PBEsol": 2, "LAK": 1}, "agreement": "The change is within our margin of 3% in every method.", "in_r²SCAN": {"guest's_neighbours_within_1.25_times_its_shortest_bonds_A": {"Mo": [2.64, 2.65, 2.71, 2.71, 2.81, 2.82, 2.85, 2.86, 3.04, 3.15, 3.15, 3.2, 3.21, 3.22]}, "widening_over_the_clean_boundary_A": 0.0, "grains'_slide_from_the_start_A": 0.01, "largest_change_in_a_distance_under_3.5_A_from_the_start_A": 0.01, "guest's_Bader_charge_e": -0.16}, "notes_on_the_results": {"doubts": ["In r²SCAN and PBEsol and LAK this cell or the clean one lacks the second, refined self-consistent run, so their difference is less sure."]}}, {"guests_per_nm2": 3.95, "guests'_spacing_along_their_rows_and_between_those_A": [3.2, 8.0], "doubts": ["Some of these results are doubtful; see the notes after them."], "results": {"r²SCAN": {"specific_resistance_fOhm_m2": 0.612, "conductance_per_fOhm_m2": 0.7034, "perfect_crystal's_ballistic_conductance_per_fOhm_m2": 1.24, "percent_of_channels_reflected": 43.1, "program's_estimate_of_the_k_sum's_error_in_the_conductance_percent": 0.9}, "PBEsol": {"specific_resistance_fOhm_m2": 0.583, "conductance_per_fOhm_m2": 0.7306, "perfect_crystal's_ballistic_conductance_per_fOhm_m2": 1.27, "percent_of_channels_reflected": 42.6, "program's_estimate_of_the_k_sum's_error_in_the_conductance_percent": 0.9}, "LAK": {"specific_resistance_fOhm_m2": 0.651, "conductance_per_fOhm_m2": 0.672, "perfect_crystal's_ballistic_conductance_per_fOhm_m2": 1.2, "percent_of_channels_reflected": 43.8, "program's_estimate_of_the_k_sum's_error_in_the_conductance_percent": 0.9}}, "clean_boundary's_specific_resistance_fOhm_m2": {"r²SCAN": 0.588, "PBEsol": 0.56, "LAK": 0.625}, "added_resistance_fOhm_m2": {"r²SCAN": 0.024, "PBEsol": 0.023, "LAK": 0.027}, "added_as_percent_of_the_clean": {"r²SCAN": 4, "PBEsol": 4, "LAK": 4}, "agreement": "All 3 methods with a value have it raise the resistance, by 4%.", "in_r²SCAN": {"guest's_neighbours_within_1.25_times_its_shortest_bonds_A": {"Mo": [2.65, 2.65, 2.72, 2.72, 2.81, 2.81, 2.84, 2.84, 3.05, 3.2, 3.21, 3.21], "W": [3.15, 3.15]}, "widening_over_the_clean_boundary_A": 0.01, "grains'_slide_from_the_start_A": 0.04, "largest_change_in_a_distance_under_3.5_A_from_the_start_A": 0.05, "guest's_Bader_charge_e": -0.12}, "notes_on_the_results": {"doubts": ["In r²SCAN and PBEsol and LAK this cell or the clean one lacks the second, refined self-consistent run, so their difference is less sure."]}}], "the_boundary": {"about": "In r²SCAN, for the clean boundary in the periodic bicrystal. A bond joins atoms within 3.8 Å. An atom is disturbed if its neighbours lie, as a root mean square, over a tenth of the shortest bond from their places in either grain.", "lattice_constants_A": [3.151, 3.151, 3.151], "energy_J_m2": 1.951, "excess_volume_A3_per_A2": 0.21, "repeat's_area_A2": 25.3, "the_boundary's_plane_is": "a mirror", "disturbed_atoms_per_nm2": 23.7, "net_bonds_missing_per_nm2": 11.9, "shortest_distances_A": {"bicrystal": {"Mo–Mo": 2.54}, "bulk": {"Mo–Mo": 2.73}}}, "structure_at_3.95_guests_per_nm2": {"guest's_place_among_the_atoms_between_counted_from_0": 13, "repeat_in_the_plane_A": [[3.1508, 0.0, 0.0], [-1.5754, 8.0329, 0.0]], "lower_crystal": {"fills_the_heights_below_A": 3.204, "vectors_A": [[3.1508, 0.0, 0.0], [1.5754, 8.0329, 0.0], [0.0, -3.0896, 0.6179]], "atoms_A": [["Mo", 1.58, 0.001, 6.603]]}, "atoms_between_A": [["Mo", 0.004, 7.414, 3.518], ["Mo", 0.004, 4.323, 4.126], ["Mo", 0.004, 1.233, 4.755], ["Mo", 1.58, 6.179, 5.369], ["Mo", 1.58, 3.086, 5.978], ["Mo", 1.58, 0.007, 6.616], ["Mo", 0.004, 4.943, 7.205], ["Mo", 0.004, 1.855, 7.87], ["Mo", 1.58, 6.81, 8.469], ["Mo", 1.58, 3.687, 9.025], ["Mo", 1.58, 0.624, 9.749], ["Mo", 0.005, 5.574, 10.227], ["Mo", 0.004, 2.403, 11.009], ["W", 1.58, 7.449, 11.605], ["Mo", 1.58, 4.252, 11.938], ["Mo", 1.581, 1.181, 13.18], ["Mo", 0.006, 6.059, 13.221], ["Mo", 1.583, 4.213, 14.484], ["Mo", 1.582, 7.425, 14.817], ["Mo", 0.007, 2.368, 15.412], ["Mo", 0.007, 5.538, 16.192], ["Mo", 1.582, 0.59, 16.666], ["Mo", 1.583, 3.654, 17.392], ["Mo", 1.582, 6.777, 17.948], ["Mo", 0.007, 1.82, 18.545], ["Mo", 0.007, 4.909, 19.213], ["Mo", 0.007, 8.004, 19.8], ["Mo", 1.583, 3.05, 20.439], ["Mo", 1.583, 6.143, 21.048], ["Mo", 0.007, 1.198, 21.661], ["Mo", 0.007, 4.288, 22.291], ["Mo", 0.007, 7.379, 22.899]], "upper_crystal": {"fills_the_heights_above_A": 23.212, "vectors_A": [[-3.1508, 0.0, 0.0], [-1.5754, -8.0329, 0.0], [0.0, 3.0896, 0.6179]], "atoms_A": [["Mo", 1.583, -0.034, 19.814]]}}, "notes_on_the_results": {"doubts": ["In r²SCAN the guest hardly binds to this boundary, if at all, so it wouldn't gather there. Its site lies 1.6 Å from the plane."]}, "run_times": ["r²SCAN relaxation between two leads, in our DFT code (54 atoms): 13 s on one H200.", "r²SCAN relaxation of a bicrystal and its third vector, in our DFT code, 2 runs (126 atoms): 156 to 202 s each on 32 vCPUs (Intel Xeon).", "r²SCAN relaxation between two leads, in our DFT code, 2 runs (54 to 162 atoms): 52 to 776 s each on 32 vCPUs (AMD EPYC, Intel Xeon).", "r²SCAN transmission in our DFT code (240 atoms): 435 s on one H100.", "PBEsol transmission in our DFT code (240 atoms): 347 s on one H100.", "LAK transmission in our DFT code, in which at least one calculation stopped for want of memory (240 atoms): 693 s on 32 vCPUs (AMD EPYC).", "LAK transmission in our DFT code (240 atoms): 553 s on one H100.", "r²SCAN transmission in our DFT code, 2 runs (80 atoms): 797 to 1,931 s each on 32 vCPUs (Intel Xeon).", "PBEsol transmission in our DFT code, 2 runs (80 atoms): 815 to 1,687 s each on 32 vCPUs (AMD EPYC 9755, Intel Xeon).", "LAK transmission in our DFT code, 2 runs (80 atoms): 962 to 2,931 s each on 32 vCPUs (AMD EPYC 9755, Intel Xeon).", "r²SCAN relaxation of a bicrystal and its third vector, in our DFT code, 2 runs (42 atoms): 22 to 106 s each on 16 vCPUs (Intel Xeon, Intel Xeon 6975P-C)."]}